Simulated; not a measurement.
{"formula": "Li4Ni3Fe(PO4)4", "space_group": "Pm", "property": "Bader charges", "method": {"name": "r²SCAN+U (U = 2.4 eV on Ni and 2.5 eV on Fe), with Bader's analysis of the density", "program": "our DFT code", "known_error": "In our tests on over 100 crystals, our DFT code's and VASP's mean charges of an element differed by 0.01 e in the median, and by about 0.3 e at most, in perchlorates, where our DFT code's match a calculation with all the electrons."}, "notes": ["Sites are numbered by element in the order of the structure's list, and are given only where an element's atoms differ by 0.05 e or more.", "A Bader charge is not an oxidation state: in a salt it's usually smaller, and in an alloy it also counts how the atoms share the space.", "Our own script averages the atoms' charges, and gives any maximum of the density on a bond between two like atoms of a non-metal or metalloid to those atoms.", "The remaining notes are on the crystal's structure and ground state.", "In our tests on oxides, the gap in r²SCAN with a U missed measured ones by 0.5 eV on average, and was about as often too wide as too narrow.", "r²SCAN+U can choose the wrong magnetic order, or give one to a crystal that really has none."], "values": {"mean_charges_e": {"Li": 0.91, "Ni": 1.42, "Fe": 1.53, "P": 3.86, "O": -1.55}, "charges_of_unlike_sites_e": {"O1": -1.57, "O2": -1.57, "O3": -1.57, "O4": -1.56, "O5": -1.57, "O6": -1.59, "O7": -1.57, "O8": -1.59, "O9": -1.54, "O10": -1.52, "O11": -1.54, "O12": -1.52}, "mean_basin_volumes_Å3": {"Li": 3.0, "Ni": 9.2, "Fe": 9.8, "P": 2.8, "O": 13.6}}, "structure": {"cell": {"a": 4.679, "b": 5.895, "c": 10.104, "beta": 90.13}, "sites": [["Li", "2c", 0, 0.2498, 0], ["Li", "2c", 0.5005, 0.2514, 0.4947], ["Ni", "1a", 0.0166, 0, 0.7193], ["Ni", "1a", 0.4825, 0, 0.2233], ["Ni", "1b", 0.9814, 0.5, 0.2733], ["Fe", "1b", 0.5271, 0.5, 0.7745], ["P", "1a", 0.5815, 0, 0.9039], ["P", "1a", 0.9172, 0, 0.4031], ["P", "1b", 0.0836, 0.5, 0.5864], ["P", "1b", 0.4149, 0.5, 0.0942], ["O", "1a", 0.2424, 0, 0.3983], ["O", "1a", 0.2563, 0, 0.8974], ["O", "1a", 0.7002, 0, 0.0462], ["O", "1a", 0.7963, 0, 0.545], ["O", "1b", 0.208, 0.5, 0.4449], ["O", "1b", 0.2926, 0.5, 0.9527], ["O", "1b", 0.7407, 0.5, 0.0977], ["O", "1b", 0.7586, 0.5, 0.5881], ["O", "2c", 0.2195, 0.2915, 0.6578], ["O", "2c", 0.2759, 0.2921, 0.1649], ["O", "2c", 0.7228, 0.2051, 0.8318], ["O", "2c", 0.7766, 0.2068, 0.3315]], "relaxed_in": "r²SCAN+U (U = 2.4 eV on Ni and 2.5 eV on Fe)", "starting_structure": "a calculated one from the Materials Project"}, "ground_state": {"method": "r²SCAN+U", "program": "our DFT code", "energy_above_hull_meV_per_atom": 2, "magnetic_order": "ferrimagnetic"}, "run_times": {"this_property": ["Our DFT code, r²SCAN+U single point with Bader charges (28 atoms, 128 k-points, spin-polarised): 2.4 min on 16 vCPUs (Intel Xeon)."]}}